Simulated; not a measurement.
{"film": "amorphous InGaZnO₄ (cooled at 270 K/ps)", "defect": "none", "method": "Plane-wave PAW DFT in VASP 6.6.1, with the potentials In_d, Ga_d_GW, Zn, O and H, at 450 eV, in a periodic amorphous cell of about 72 metal atoms, made self-consistent at the one k-point (¼, ¼, ¼). Each run begins with a rough one in PBEsol, which in a charged cell gives a BRMIX warning, as it starts from neutral atoms. Every run is a single point at a structure that r²SCAN relaxed in our DFT code, in a cell that a learned potential had quenched. r²SCAN and LAK are meta-GGAs, and HSE06 is a screened hybrid. A quadrupole coupling, as NMR sees it, is C_Q = eQV_zz/h, where V_zz is the largest principal value in size of the electric field gradient at the nucleus, with the atoms at rest and no spin. η is that tensor's asymmetry, from 0 to 1, and near 1 the sign of C_Q means little. Q is 2.85783 for ²H, −25.58 for ¹⁷O, 772 for ¹¹⁵In, 107 for ⁷¹Ga and 122 for ⁶⁷Zn, in mb (Pyykkö, Mol. Phys. 116, 1328, 2018), the last good to 8%. The cores are frozen, so their polarisation is left out. Semicore r²SCAN frees the s and p shells under the metals' d shells, with their _sv_GW potentials at 520 eV. In, Ga and Zn count as bonded to O within 2.65, 2.35 and 2.5 Å, and to H within 2.45, 2.2 and 2.25, and H to O within 1.3.", "film's_making": "The film is modelled by 8 cubic, periodic and stoichiometric cells of 168 atoms, with no surface and no hydrogen of their own. A learned potential cooled each from a melt, at 270 K/ps from 1,900 to 700 K, at no pressure. r²SCAN relaxed the cells to zero pressure, though a cube keeps a shear stress of about 1 GPa, and aged them: it put a vacancy (neutral, and +2) or a proton at each O, or a hydride beside each metal atom, relaxed, undid that and relaxed again, and kept any form that was over 0.04 eV lower with no O–O or metal–metal bond. A wider search can still find lower ones. A sputtered or ALD film isn't made so, and its structure may differ.", "known_errors": "Against PySCF's r²SCAN with all electrons in 11 small molecules, the gradients at In, Ga and Zn were on average 10 to 12% too small with the usual potentials, and 2 to 4% with semicore ones, which free the next s and p shells. With either they were about 4% too small at O, and 3% too large at H. In four cells of amorphous InGaZnO₄, semicore potentials raised In's by 10%, Ga's by 9% and Zn's by 4%. No value here is corrected for that. In five defects' cells with the usual potentials, a cutoff of 600 eV or four k-points moved an element's in r²SCAN by under 1% on average. No larger cell was tried, and no second code has repeated a film.", "lab_check": "Against seven measured couplings of Zn, Ga and O in crystalline oxides and hydroxides, r²SCAN's median miss was 20%, which misses our bar of 15%, LAK's 20% and HSE06's 18%. r²SCAN's were 20 to 26% too small at three Ga, 43% at the one Zn, and up to 17% too large at three O. With semicore potentials, which we tried afterwards, its median miss was 18%. We found none at In or H, or in a film.", "series": "Quadrupole couplings: perfect cells of amorphous InGaZnO₄ (cooled at 270 K/ps)", "cell": {"name": "cell 7", "atoms": "In24 Ga24 Zn24 O96", "side_Å": 12.9, "film's_density_g/cm³": 5.75}, "¹¹⁵In": {"columns": "the atom (and its neighbours), its shortest and longest bonds in Å, C_Q in MHz in r²SCAN, LAK, HSE06 and semicore r²SCAN, and η in r²SCAN", "rows": ["0 (6 O) 2.12 2.32 213 211 224 227 0.67", "1 (6 O) 2.05 2.50 364 361 384 389 0.68", "2 (6 O) 2.08 2.36 185 182 194 206 0.94", "3 (6 O) 2.09 2.36 109 108 115 133 0.64", "4 (6 O) 2.13 2.36 -198 -197 -209 -211 0.68", "5 (4 O) 2.02 2.08 213 211 225 240 0.77", "6 (5 O) 2.05 2.20 186 185 197 211 0.95", "7 (6 O) 2.11 2.41 167 167 178 -181 0.94", "8 (5 O) 2.09 2.19 219 215 231 247 0.70", "9 (6 O) 2.11 2.36 143 141 151 145 0.93", "10 (4 O) 2.03 2.12 189 185 200 214 0.26", "11 (6 O) 2.07 2.42 -260 -259 -274 -278 0.53", "12 (5 O) 2.08 2.38 222 220 235 244 0.89", "13 (5 O) 2.07 2.38 382 376 402 427 0.67", "14 (6 O) 2.11 2.35 -181 -179 -190 -195 0.09", "15 (5 O) 2.05 2.27 -193 -190 -203 -195 0.79", "16 (6 O) 2.13 2.33 -183 -181 -194 -202 0.53", "17 (6 O) 2.14 2.30 -135 -134 -143 -157 0.33", "18 (6 O) 2.10 2.26 198 196 206 217 0.61", "19 (6 O) 2.09 2.19 141 138 148 151 0.91", "20 (5 O) 2.06 2.31 -211 -210 -221 -229 0.61", "21 (5 O) 2.02 2.31 -275 -273 -290 -286 0.41", "22 (5 O) 2.07 2.21 131 129 138 140 0.36", "23 (5 O) 2.09 2.13 246 244 260 274 0.33"], "mean_size_of_C_Q_MHz": {"all": {"r²SCAN": 206, "LAK": 204, "HSE06": 217, "semicore r²SCAN": 225}, "the 9 with 5 O": {"r²SCAN": 229, "LAK": 227, "HSE06": 242, "semicore r²SCAN": 250}, "the 13 with 6 O": {"r²SCAN": 191, "LAK": 189, "HSE06": 201, "semicore r²SCAN": 207}}}, "⁷¹Ga": {"columns": "the atom (and its neighbours), its shortest and longest bonds in Å, C_Q in MHz in r²SCAN, LAK, HSE06 and semicore r²SCAN, and η in r²SCAN", "rows": ["24 (4 O) 1.84 1.87 20.1 20.0 20.7 21.7 0.31", "25 (4 O) 1.83 1.91 20.1 20.2 20.8 22.0 0.65", "26 (4 O) 1.83 1.88 14.4 14.4 15.2 15.3 0.51", "27 (4 O) 1.80 1.90 -16.9 -17.0 -17.8 -18.4 0.11", "28 (4 O) 1.78 1.89 -19.6 -19.5 -20.5 -20.8 0.41", "29 (4 O) 1.79 1.97 -29.4 -29.6 -31.0 -32.3 0.90", "30 (4 O) 1.82 1.89 -16.9 -16.9 -17.5 -18.6 0.62", "31 (4 O) 1.81 1.86 12.0 11.9 12.4 13.3 0.59", "32 (5 O) 1.87 2.10 -12.7 -12.7 -13.1 -13.6 0.14", "33 (4 O) 1.81 1.89 16.6 16.5 17.2 17.6 0.21", "34 (5 O) 1.88 2.00 -17.0 -17.1 -17.6 18.5 0.97", "35 (4 O) 1.80 1.91 22.2 22.2 22.9 23.7 0.29", "36 (4 O) 1.83 1.87 -9.0 -9.0 -9.3 -10.0 0.79", "37 (5 O) 1.92 1.98 13.2 13.3 13.7 14.5 0.57", "38 (4 O) 1.78 1.87 17.2 17.1 17.7 18.6 0.82", "39 (4 O) 1.83 1.91 18.3 18.3 18.9 19.8 0.59", "40 (5 O) 1.92 2.04 16.1 16.1 16.5 17.9 0.88", "41 (4 O) 1.80 1.91 24.0 24.1 25.1 26.2 0.85", "42 (4 O) 1.80 1.90 -16.6 -16.6 -17.6 -18.4 0.75", "43 (4 O) 1.78 1.86 -15.0 -15.1 -15.5 -16.2 0.03", "44 (4 O) 1.82 1.94 18.1 18.2 18.9 19.9 0.49", "45 (5 O) 1.82 2.02 -11.0 -11.0 -11.6 -11.6 0.28", "46 (4 O) 1.79 1.89 -20.1 -20.1 -21.4 -22.2 0.44", "47 (5 O) 1.86 2.18 -16.1 -16.2 -16.7 -17.9 0.81"], "mean_size_of_C_Q_MHz": {"all": {"r²SCAN": 17.2, "LAK": 17.2, "HSE06": 17.9, "semicore r²SCAN": 18.7}, "the 18 with 4 O": {"r²SCAN": 18.1, "LAK": 18.1, "HSE06": 18.9, "semicore r²SCAN": 19.7}, "the 6 with 5 O": {"r²SCAN": 14.3, "LAK": 14.4, "HSE06": 14.9, "semicore r²SCAN": 15.7}}}, "⁶⁷Zn": {"columns": "the atom (and its neighbours), its shortest and longest bonds in Å, C_Q in MHz in r²SCAN, LAK, HSE06 and semicore r²SCAN, and η in r²SCAN", "rows": ["48 (4 O) 1.86 2.09 -25.8 -26.0 -27.3 -27.0 0.83", "49 (4 O) 1.91 2.25 -28.0 -28.3 -29.1 -29.0 0.83", "50 (5 O) 1.95 2.14 -6.6 -6.7 -6.6 -7.4 0.46", "51 (4 O) 1.91 2.03 18.2 18.5 18.4 19.2 0.63", "52 (5 O) 1.97 2.43 19.0 19.6 19.5 19.2 0.77", "53 (5 O) 2.05 2.11 14.6 15.1 14.6 15.0 0.35", "54 (4 O) 1.93 2.00 12.1 12.3 12.3 12.9 0.76", "55 (4 O) 1.92 2.15 30.0 30.7 30.6 30.6 0.58", "56 (4 O) 1.88 2.11 24.4 24.7 24.9 24.8 0.68", "57 (4 O) 1.89 2.11 -26.1 -26.5 -27.0 -27.1 0.97", "58 (4 O) 1.92 2.03 -24.0 -24.4 -24.9 -23.6 0.64", "59 (4 O) 1.92 1.99 17.5 17.9 18.0 17.3 0.81", "60 (4 O) 1.93 2.12 26.5 27.1 27.0 28.1 0.60", "61 (4 O) 1.92 2.00 -14.0 -14.1 -14.4 -14.4 0.91", "62 (4 O) 1.94 2.03 27.3 27.8 27.4 28.5 0.08", "63 (5 O) 1.97 2.28 -15.4 -15.7 -15.8 -16.3 0.45", "64 (4 O) 1.90 2.17 31.0 31.7 31.6 31.7 0.73", "65 (6 O) 1.98 2.42 -22.2 -22.7 -22.8 -22.3 0.06", "66 (4 O) 1.95 2.02 10.0 10.2 10.2 11.2 0.47", "67 (5 O) 1.99 2.20 22.2 22.9 22.4 22.5 0.51", "68 (5 O) 1.89 2.20 -6.5 -6.6 -6.9 -6.8 0.48", "69 (4 O) 1.98 2.01 -4.7 -4.8 -4.9 -5.3 0.23", "70 (6 O) 1.96 2.44 -19.1 -19.5 -19.7 -20.1 0.21", "71 (5 O) 1.95 2.31 -13.6 -13.8 -13.9 -14.4 0.51"], "mean_size_of_C_Q_MHz": {"all": {"r²SCAN": 19.1, "LAK": 19.5, "HSE06": 19.6, "semicore r²SCAN": 19.8}, "the 15 with 4 O": {"r²SCAN": 21.3, "LAK": 21.7, "HSE06": 21.9, "semicore r²SCAN": 22.0}, "the 7 with 5 O": {"r²SCAN": 14.0, "LAK": 14.3, "HSE06": 14.3, "semicore r²SCAN": 14.5}}}, "¹⁷O": {"columns": "the atom (and its neighbours), its shortest and longest bonds in Å, C_Q in MHz in r²SCAN, LAK, HSE06 and semicore r²SCAN, and η in r²SCAN", "rows": ["72 (GaZn3) 1.84 2.17 -3.60 -3.36 -3.80 -3.62 0.06", "73 (In2Ga2) 1.90 2.30 1.30 1.20 1.40 1.30 0.31", "74 (Ga2Zn) 1.83 2.02 4.66 4.38 4.83 4.66 0.36", "75 (InGaZn2) 1.83 2.50 -3.54 -3.36 -3.69 -3.54 0.16", "76 (InGa2Zn) 1.91 2.42 -2.59 -2.50 -2.64 -2.59 0.79", "77 (In2GaZn) 1.85 2.36 2.52 2.41 -2.57 2.52 0.96", "78 (InGaZn) 1.80 2.07 4.94 4.56 5.15 4.93 0.23", "79 (Ga2Zn2) 1.89 2.15 -2.39 -2.22 -2.57 -2.41 0.59", "80 (In2GaZn) 1.96 2.23 -4.13 -3.94 -4.29 -4.12 0.76", "81 (In3Zn) 1.97 2.21 2.02 1.92 2.06 2.03 0.66", "82 (In2GaZn) 1.97 2.36 -1.71 -1.57 -1.83 -1.69 0.79", "83 (InGaZn) 1.82 2.24 5.64 5.31 5.83 5.65 0.23", "84 (InZn3) 2.05 2.11 -3.90 -3.70 -4.10 -3.89 0.75", "85 (In2Zn2) 1.93 2.13 3.22 2.95 3.41 3.21 0.68", "86 (InGaZn) 1.87 2.14 3.30 2.99 3.48 3.30 0.48", "87 (In2Ga) 2.00 2.15 5.28 4.96 5.49 5.27 0.63", "88 (In2Ga) 1.86 2.14 5.17 4.80 5.43 5.17 0.28", "89 (In2Ga) 1.84 2.16 5.58 5.17 5.85 5.58 0.14", "90 (In2GaZn) 1.85 2.31 3.72 3.49 3.88 3.72 0.27", "91 (In3Ga) 1.87 2.38 2.89 2.73 3.01 2.89 0.29", "92 (In3Zn) 2.09 2.19 1.20 1.27 1.16 1.20 0.35", "93 (InZn3) 1.89 2.11 -2.11 -1.94 -2.24 -2.11 0.54", "94 (Ga2Zn) 1.80 2.06 5.74 5.30 5.91 5.75 0.48", "95 (InGaZn) 1.86 2.06 3.44 3.21 3.60 3.46 0.04", "96 (InGaZn) 1.92 2.07 -5.63 -5.34 -5.90 -5.65 0.90", "97 (InZn3) 1.95 2.12 3.76 3.51 3.91 3.77 0.14", "98 (In3Ga) 1.82 2.24 -2.65 -2.50 -2.74 -2.66 0.36", "99 (InGaZn2) 1.92 2.36 3.57 3.38 3.71 3.57 0.84", "100 (Ga3) 1.80 1.99 4.50 4.22 4.66 4.50 0.41", "101 (In2Ga2) 1.87 2.28 3.15 2.99 3.21 3.16 0.79", "102 (In3Zn2) 2.14 2.36 1.89 1.72 2.02 1.88 0.80", "103 (Ga2Zn2) 1.94 2.08 2.78 2.69 2.85 2.79 0.44", "104 (InGaZn) 1.88 2.11 5.73 5.37 5.95 5.73 0.31", "105 (Ga3) 1.78 1.96 4.76 4.39 4.92 4.76 0.58", "106 (In2Ga) 1.86 2.18 4.41 4.15 4.54 4.42 0.90", "107 (InGaZn2) 1.89 2.31 -1.60 -1.53 -1.66 -1.60 0.27", "108 (InGa2Zn) 1.86 2.20 1.67 1.60 1.81 1.70 0.99", "109 (In2Ga) 1.84 2.11 6.02 5.52 6.29 6.02 0.23", "110 (InGaZn2) 1.93 2.20 4.31 4.07 4.51 4.31 0.64", "111 (In3Zn) 2.02 2.32 -3.57 -3.32 -3.74 -3.55 0.89", "112 (GaZn2) 1.79 1.96 5.53 5.17 5.73 5.54 0.27", "113 (In2Ga) 1.82 2.21 3.85 3.56 4.04 3.86 0.45", "114 (GaZn3) 1.94 2.11 -2.41 -2.33 -2.50 -2.41 0.66", "115 (InGa2Zn) 1.81 2.35 2.28 2.13 2.35 2.29 0.84", "116 (GaZn2) 1.79 1.95 5.19 4.78 5.40 5.19 0.63", "117 (GaZn2) 1.80 1.93 5.57 5.16 5.75 5.57 0.38", "118 (Ga2Zn) 1.89 2.03 5.01 4.76 5.14 5.01 0.95", "119 (InGaZn2) 1.91 2.18 2.13 1.95 2.23 2.14 0.27", "120 (Ga2Zn) 1.83 2.00 5.65 5.25 5.84 5.66 0.77", "121 (In2Zn2) 1.90 2.23 2.59 2.45 2.72 2.57 0.55", "122 (Ga2Zn) 1.84 1.92 4.44 4.10 4.63 4.45 0.91", "123 (In4) 2.07 2.28 2.71 2.58 2.84 2.71 0.70", "124 (In2Ga) 1.78 2.09 5.67 5.24 5.94 5.66 0.26", "125 (In2Ga) 1.84 2.08 5.36 5.01 5.57 5.35 0.67", "126 (InGaZn2) 1.94 2.28 2.43 2.36 2.53 2.45 0.54", "127 (In3Zn2) 2.08 2.43 1.75 1.75 1.84 1.76 0.49", "128 (InGa2) 1.83 2.17 5.05 4.72 5.28 5.07 0.59", "129 (InZn2) 1.89 2.07 3.78 3.51 3.98 3.78 0.55", "130 (GaZn2) 1.83 2.02 4.43 4.21 4.55 4.42 0.81", "131 (In3Zn) 2.03 2.19 -1.71 -1.63 -1.80 -1.69 0.23", "132 (InZn3) 1.97 2.12 1.83 1.68 1.94 1.82 0.78", "133 (InGaZn2) 1.86 2.44 2.83 2.64 2.99 2.84 0.93", "134 (In2Ga) 1.92 2.13 5.67 5.36 5.84 5.67 0.11", "135 (InGaZn) 1.87 2.05 5.46 5.10 5.68 5.46 0.22", "136 (In2Ga) 1.92 2.12 -3.74 -3.59 -3.84 -3.74 0.60", "137 (In2Zn2) 1.98 2.18 1.91 1.85 1.96 1.90 0.38", "138 (In2GaZn) 1.86 2.42 3.50 3.30 3.67 3.49 0.38", "139 (Ga2Zn) 1.88 2.00 4.88 4.50 5.10 4.90 0.59", "140 (In2Zn2) 1.91 2.31 -3.33 -3.11 -3.54 -3.33 0.47", "141 (InGa2Zn) 1.90 2.27 -2.14 -1.99 -2.20 -2.14 0.91", "142 (Ga2Zn) 1.81 1.98 5.49 5.09 5.71 5.50 0.55", "143 (InGa2) 1.84 2.14 5.69 5.31 5.91 5.70 0.22", "144 (In2GaZn) 1.92 2.24 1.88 1.81 1.95 1.87 0.65", "145 (In2GaZn) 1.88 2.36 2.74 2.48 2.93 2.74 0.37", "146 (In2Ga) 1.78 2.11 5.04 4.65 5.29 5.04 0.65", "147 (InGaZn2) 1.89 2.15 -3.37 -3.13 -3.52 -3.37 0.81", "148 (InGa2Zn) 1.82 2.21 3.52 3.30 3.66 3.52 0.88", "149 (InGa2) 1.86 2.22 5.57 5.29 5.74 5.58 0.21", "150 (In2GaZn) 1.84 2.20 2.98 2.80 3.19 2.98 0.55", "151 (InZn3) 1.93 2.09 2.77 2.56 2.88 2.77 0.74", "152 (In2GaZn) 1.86 2.43 -3.57 -3.36 -3.72 -3.57 0.87", "153 (Ga2Zn) 1.82 2.12 5.16 4.78 5.36 5.18 0.76", "154 (InGaZn) 1.86 2.22 3.94 3.69 4.11 3.93 0.39", "155 (In3Zn) 2.05 2.34 2.11 1.89 2.34 2.12 0.84", "156 (In2Ga) 1.83 2.23 5.00 4.52 5.28 5.02 0.54", "157 (InGaZn) 1.86 2.08 5.17 4.78 5.38 5.16 0.44", "158 (Ga2Zn) 1.83 1.97 4.55 4.30 4.73 4.56 0.72", "159 (In2GaZn) 1.90 2.28 1.98 1.91 2.10 1.98 0.90", "160 (In2Ga) 1.87 2.15 5.27 4.87 5.54 5.28 0.64", "161 (InGaZn) 1.84 2.02 5.03 4.68 5.23 5.03 0.31", "162 (InGaZn) 1.83 2.18 -3.67 -3.45 -3.84 -3.67 0.85", "163 (InGaZn) 1.80 2.11 3.75 3.59 3.87 3.76 0.89", "164 (InGaZn) 1.82 2.11 3.94 3.69 4.12 3.95 0.46", "165 (In2Zn) 1.99 2.09 6.04 5.54 6.31 6.04 0.32", "166 (InGa2Zn) 1.91 2.23 -2.03 -1.93 -2.09 -2.04 0.80", "167 (In4) 2.07 2.41 -3.07 -2.81 -3.29 -3.04 0.37"], "mean_size_of_C_Q_MHz": {"all": {"r²SCAN": 3.76, "LAK": 3.52, "HSE06": 3.92, "semicore r²SCAN": 3.76}, "the 46 with 3 metals": {"r²SCAN": 4.94, "LAK": 4.61, "HSE06": 5.14, "semicore r²SCAN": 4.95}, "the 48 with 4 metals": {"r²SCAN": 2.7, "LAK": 2.54, "HSE06": 2.83, "semicore r²SCAN": 2.7}}}, "run_times": ["r²SCAN ground state, with core levels and field gradients, in VASP (168 atoms): 680 s on 16 vCPUs (AMD EPYC).", "LAK ground state, with core levels and field gradients, in VASP (168 atoms): 944 s on 16 vCPUs (AMD EPYC).", "HSE06 ground state, with core levels and field gradients, in VASP (168 atoms): 3,009 s on 16 vCPUs (Intel Xeon).", "semicore r²SCAN ground state, with core levels and field gradients, in VASP (168 atoms): 2,933 s on 16 vCPUs (AMD EPYC)."]}